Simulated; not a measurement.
{"formula": "SrCaSeS", "space_group": "R3m", "property": "Raman spectrum", "method": {"name": "harmonic modes at Γ, from force constants by displacements in r²SCAN+rVV10, and Born charges and Raman tensors by perturbation theory in r²SCAN, with Placzek's formula for a powder's areas at 532 nm and 300 K, off resonance", "program": "The DFT code, with our own scripts for the modes, their symmetries and their areas", "known_error": "In our tests on 40 insulators, half of 110 measured Raman lines were met within 1.4%, and nine in ten within 7%; the line of largest area was the one that is measured strongest in 8 of 10 crystals (whose spectra we took from memory), and no efficiency was set against a measured one."}, "notes": ["Strongest means of largest area. Widths aren't calculated, and a narrow line may stand taller.", "Only a few kinds of bond are examined in naming a mode's motion, so it may also stretch others.", "Stability away from Γ wasn't calculated.", "The remaining notes are on the crystal's structure and ground state.", "The gap in r²SCAN+rVV10 is typically 20 to 30% too narrow, by our tests."], "structure": {"cell": {"a": 4.212, "c": 20.676}, "sites": [["Sr", "3a", 0, 0, 0], ["Ca", "3a", 0, 0, 0.4944], ["Se", "3a", 0, 0, 0.2425], ["S", "3a", 0, 0, 0.7513]], "relaxed_in": "r²SCAN+rVV10", "starting_structure": "a calculated one from the Alexandria database"}, "values": {"lines_allowed_by_symmetry": 6, "strongest_line_cm-1": 239, "strongest_line_percent_of_area": 60, "strongest_line_efficiency_1e-9_per_cm_per_sr": 15, "total_efficiency_1e-9_per_cm_per_sr": 25, "lines": [{"frequency_cm-1": 124, "symmetry": "E", "area_percent_of_strongest": 2, "kinetic_energy_and_motion": "Sr 57%, Se 25%, Ca 18%"}, {"frequency_cm-1": 151, "symmetry": "E", "area_percent_of_strongest": 14, "kinetic_energy_and_motion": "Se 40%, Ca 38%, S 21%; stretches Ca–Se"}, {"frequency_cm-1": 159, "symmetry": "A1", "area_percent_of_strongest": 22, "kinetic_energy_and_motion": "Se 55%, Sr 41%"}, {"frequency_cm-1": 201, "symmetry": "E", "area_percent_of_strongest": 5, "kinetic_energy_and_motion": "S 65%, Ca 28%; stretches Ca–S"}, {"frequency_cm-1": 219, "symmetry": "A1", "area_percent_of_strongest": 25, "kinetic_energy_and_motion": "S 57%, Sr 16%, Ca 15%"}, {"frequency_cm-1": 239, "symmetry": "A1", "area_percent_of_strongest": 100, "kinetic_energy_and_motion": "Ca 65%, S 28%; stretches Ca–S"}], "optical_modes_by_where_symmetry_allows_them": {"Raman and infrared": "3A1 + 3E"}, "mean_electronic_permittivity": 4.7}, "ground_state": {"method": "r²SCAN+rVV10", "program": "dft", "energy_above_hull_meV_per_atom": 30, "magnetic_order": "none"}, "notes_on_the_results": {"notes": ["In the vibration at 239 cm⁻¹, with the largest move of an atom taken as 0.1 Å, the first-order changes of length include +0.09 Å for Ca–S (2.90 Å long), −0.06 Å for Ca–Se (2.96 Å long) and −0.03 Å for Sr–S (3.00 Å long).", "Polar modes are given at their transverse frequencies, with only the Raman area that is scattered within about 15 cm⁻¹ of those. Their longitudinal and oblique waves scatter at other frequencies, up to 300 cm⁻¹, and are left out of the lines, the total and the shares."]}, "run_times": {"this_property": ["r²SCAN+rVV10 finite-difference Γ-point phonons with their ground state (4 atoms, 108 k-points): 62 s on 4 vCPUs (Intel Xeon).", "r²SCAN DFPT permittivity and Born charges with their ground state (4 atoms, 108 k-points, further k-points of its own for the field's response): 21 s on 4 vCPUs (AMD EPYC).", "r²SCAN DFPT Raman tensors and χ⁽²⁾ with their ground state (4 atoms, 4×4×4 k-mesh, 7×7×7 k-mesh for the density and further k-points of its own for the field's response): 58 s on 16 vCPUs (AMD EPYC).", "Together these used 21 vCPU-minutes."]}}